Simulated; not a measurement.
{"formula": "NpRh2Si2", "space_group": "I4/mmm", "property": "plasma frequency and Fermi velocity", "method": {"name": "r²SCAN", "program": "The DFT code and BoltzTraP2 26.3.1", "known_error": "In our tests on 28 metals, its plasma frequencies missed the measured ones by 13% in the median and were mostly too high, most of all in the magnets Fe and FeSn, at 1.7 and 2.6 times the measured."}, "notes": ["BoltzTraP2 interpolated the bands from 2905 irreducible k-points. The sums over the Fermi surface are at 300 K, without spin–orbit coupling, averaged over magnetic domains. The plasma frequency is Drude's, unscreened. All electrons are taken to have one mean free path λ, which isn't calculated. Correlations that make electrons heavier are left out.", "In reality an actinide's 5f bands are much changed by spin–orbit coupling and by correlation, which are left out, so these figures are only a rough guide wherever those bands reach the Fermi level.", "These are the figures of the magnetic order that is given, and can change much with that order.", "The remaining notes are on the crystal's structure and ground state.", "A partly filled 5f shell has several states in r²SCAN, and a calculation can end in one that is up to 0.1 eV per atom above the lowest, with another gap and another ranking of the magnetic orders. In our tests, r²SCAN's volumes for metals with moments on uranium, plutonium or americium ran from 6% too small to 15% too large.", "The ground state's moments on neptunium are the spins alone, without the orbital moments that spin–orbit coupling brings. The real moments on neptunium, and their order, may be quite different, and in many such metals they vanish.", "DFT can miss strong correlation in the 5f bands of neptunium, so the real states at the Fermi level may be quite different.", "r²SCAN can give a metal moments that are too large, or that the real one lacks, and can choose the wrong order."], "caution": "The crystal's structure or ground state is in some doubt; see the notes after the results.", "structure": {"cell": {"a": 4.067, "c": 10.056}, "sites": [["Np", "2a", 0, 0, 0], ["Rh", "4d", 0, 0.5, 0.25], ["Si", "4e", 0, 0, 0.3779]], "relaxed_in": "r²SCAN", "starting_structure": "a calculated one from the Materials Project"}, "values": {"plasma_frequency_eV": 3.5, "rms_fermi_velocity_1e5_m_per_s": 3.82, "resistivity_times_mean_free_path_1e-16_ohm_m2": 16.6, "lowest_plasma_frequency_eV": 3.15, "highest_plasma_frequency_eV": 4.11, "resistivity_times_mean_free_path_along_best_axis_1e-16_ohm_m2": 12.9, "resistivity_times_mean_free_path_along_worst_axis_1e-16_ohm_m2": 19.4}, "ground_state": {"method": "r²SCAN", "program": "dft", "energy_above_hull_meV_per_atom": 0, "magnetic_order": "antiferromagnetic"}, "notes_on_the_results": {"notes": ["The plasma frequency is 3.15 eV in the ab plane and 4.11 along c, with a root mean square of 3.50.", "The resistivity times λ is 19.4 × 10⁻¹⁶ Ω m² in the ab plane and 12.9 along c, with a harmonic mean of 16.6.", "The remaining notes are on the crystal's structure and ground state.", "Learned potentials relaxed some other structures of this formula and put them higher, and DFT didn't calculate them, so one may still be lower."]}, "run_times": {"this_property": ["r²SCAN single point with band energies, 12 runs (10 atoms, 576 k-points, spin-polarised): from 6.2 min (bands at 581 k-points) to 9.3 min (bands at 404 k-points) on 16 vCPUs (AMD EPYC), summing to 95 min.", "BoltzTraP2, band interpolation and Boltzmann transport, 4 runs (10 atoms, 14 bands): from 5 s (134 irreducible k-points) to 56 s (2,905 irreducible k-points) on 4 vCPUs (AMD EPYC), summing to 78 s.", "Together these used 25 vCPU-hours."]}}